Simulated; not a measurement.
{"formula": "Rb2WSCl5", "space_group": "I4mm", "property": "altermagnetism and spin splitting", "method": {"name": "r²SCAN+U+rVV10 (U = 3 eV on W)", "program": "dft", "known_error": "Its classing of a given order agreed with a second analysis for all 137 antiferromagnets in our tests, so it is as sure as the calculated order and structure."}, "notes": ["In the calculated order, spins are opposed in half of the W–W pairs at 6.94 Å and in all at 7.12 Å. The real crystal's pattern can be another.", "The values leave out spin–orbit coupling.", "The remaining notes are on the crystal's structure and ground state.", "The magnetic orders were compared without spin–orbit coupling, which is strong on W, and can change which is lowest.", "r²SCAN+U+rVV10 can choose the wrong magnetic order, or give one to a crystal that really has none.", "A U can give moments to a compound with one d electron that really has none, as it does the metal SrVO₃, and VO₂, whose ions really pair."], "caution": "The crystal's structure or ground state is in some doubt; see the notes after the results.", "structure": {"cell": {"a": 7.118, "c": 9.555}, "sites": [["Rb", "4b", 0, 0.5, 0], ["W", "2a", 0, 0, 0.2232], ["S", "2a", 0, 0, -0.0017], ["Cl", "2a", 0, 0, 0.4862], ["Cl", "8c", 0.2381, 0.2381, 0.2504]], "relaxed_in": "r²SCAN+U+rVV10 (U = 3 eV on W)", "starting_structure": "a calculated one from the Alexandria database"}, "values": {"is_altermagnet": false, "largest_spin_moment_within_a_sphere_μB": 0.66}, "ground_state": {"method": "r²SCAN+U+rVV10", "program": "dft", "energy_above_hull_meV_per_atom": 41, "magnetic_order": "antiferromagnetic"}, "notes_on_the_results": {"notes": ["It isn't an altermagnet, since a translation takes one spin's atoms to the other's, which makes the two spins' bands the same at every k-point. None of the orders that were searched is one.", "The remaining notes are on the crystal's structure and ground state.", "The gap in r²SCAN+U+rVV10 may be too narrow, but a U on Mo or W can also open a gap in a crystal that is really a metal."]}}